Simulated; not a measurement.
{"formula": "Sc4Ru2PtSn", "space_group": "R-3m", "property": "optical response and colour of a metal", "method": {"name": "r²SCAN", "program": "dft", "known_error": "In our tests on 21 metals, its reflectance near 633 nm missed the measured one by 4 percentage points in the median, but by 19 to 28 in copper, TiN and AuAl₂, and in an earlier test by 38 in VN."}, "notes": ["The spectrum is that of independent particles, without local fields or spin–orbit coupling. The free electrons' damping isn't calculated, but taken as 0.1 eV. The transitions between bands are smeared by 0.1 eV, and their lifetimes, which would smooth peaks and dips, are left out.", "A reflectance is a flat surface's at normal incidence, and the colour is that of its mirror reflection in daylight. They and ε are means over polarisations. The film is free-standing and has that mean ε, and the sunlight is AM1.5G. The sphere is far smaller than the wavelength, and a value for a range is a mean over photon energy. The dip is the lowest clear local minimum from 390 to 750 nm, and its place is only rough.", "The lowest plasmon is taken as the first energy at which ε₁ rises through zero with an ε₂ under 2, or under 5 if that zero is sharp. The strongest peak of energy loss can lie far higher. Over 8 eV ε₁ often grazes zero, so the plasmon can be many eV wide, and another zero could have counted. Its energy hasn't been tested against measurement."], "structure": {"cell": {"a": 4.651, "c": 22.965}, "sites": [["Sc", "6c", 0, 0, 0.1194], ["Sc", "6c", 0, 0, 0.3709], ["Ru", "6c", 0, 0, 0.2495], ["Pt", "3a", 0, 0, 0], ["Sn", "3b", 0, 0, 0.5]], "relaxed_in": "r²SCAN", "starting_structure": "a calculated one from the Alexandria database"}, "values": {"unscreened_plasma_energy_of_free_electrons_eV": 3.55, "least_unscreened_plasma_energy_over_polarisations_eV": 3.48, "polarisation_of_plasmon_and_onset": "none, as they are those of the mean ε", "lowest_plasmon_eV": 13.43, "interband_onset_eV": null, "reflectance_percent": {"450 nm": 40, "550 nm": 39, "633 nm": 42, "650 nm": 44}, "permittivity_at_633_nm": {"ε1": 0.07, "ε2": 9.9}, "dip_in_reflectance": {"wavelength_nm": 570, "reflectance_percent": 38}, "interband_ε2": {"0.5 eV": 76, "0.75 eV": 93, "1 eV": 49, "1.25 eV": 26, "1.5 eV": 16, "2 eV": 9.8, "3 eV": 13, "5 eV": 11}, "colour_CIELAB": {"L*": 69, "a*": 1, "b*": -1, "C*": 1}, "sunlight_absorbed_by_an_opaque_piece_percent": 42, "daylight_through_a_10_nm_film_percent": 38, "width_of_hyperbolic_range_eV": 0.0, "absorption_of_a_small_sphere_in_water_um2_per_um3": {"400 to 700 nm": 16, "700 to 1350 nm": 6.3}, "mean_interband_ε2_from_800_to_2500_nm": 52}, "ground_state": {"method": "r²SCAN", "program": "dft", "energy_above_hull_meV_per_atom": 76, "magnetic_order": "none"}, "notes_on_the_results": {"notes": ["The free electrons' plasma energy is 3.55 eV (3.6 across c and 3.5 along c). The mean ε₁ first rises through zero at 0.45 eV, but with an ε₂ of 86 that is too damped to count as a plasmon. The lowest zero that is sharp, or has little loss, is the plasmon at 13.43 eV.", "Up to 8 eV, the mean ε₂ of the transitions between bands has local peaks of 92 at 0.7 eV and 17 at 3.6 eV. It is already over 1 at 0.3 eV, the lowest energy that is looked at, so no onset is given. A clear window, in which it stays under 1 just above the plasmon, is looked for only where the plasmon lies under 5 eV.", "At 633 nm, by axis, ε is 0.42 + 10i across c and −0.64 + 9.7i along c.", "Between 0.5 and 5 eV, a small sphere of it in water absorbs with its most prominent peak at 1.86 eV, where its cross-section for each volume is 20 μm² per μm³ and ε is −2.8 + 9.9i for the polarisation that absorbs most. By 5 eV that cross-section has risen further, to 49. The sphere's plasmon needs ε₁ near −3.5 and a small ε₂.", "From 3.82 eV to 4.11 eV, ε₁ is negative for one polarisation and positive for another, and that is the widest of several such stretches. But to count as hyperbolic it has to be larger in size than ε₂ in both, and no such range is 0.05 eV wide. Within that stretch it comes nearest at 3.93 eV, where ε is −0.33 + 14i across c and 0.35 + 14i along c."]}, "run_times": {"this_property": ["r²SCAN single point with independent-particle optics (8 atoms, 500 k-points, 133 bands, k·p interpolation between the k-points): 71 s on 4 vCPUs (AMD EPYC)."]}}